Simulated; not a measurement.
{"formula": "Ca3SnO", "space_group": "Pm-3m", "property": "point defect", "of": {"defect": "interstitial H"}, "method": {"name": "DD-RSH-CAM supercell at one k-point, with the atoms held where r²SCAN left them after a search in PBEsol, and corrected for its size", "program": "VASP 6.6.1, with our DFT code for the band gap and the permittivities, and pydefect 0.10.1 for the correction", "known_error": "Hydrogen's levels were 0.13 eV from measured ones on average in eight semiconductors."}, "notes": ["Charges from +1 to −1 were calculated, in a supercell of 50 atoms whose images lie 10.8 Å apart. There, at one mean-value k-point, away from Γ, VASP relaxed twelve defect structures with PBEsol, and then, with r²SCAN, the best at each charge that the defect held. A relaxation stops, often at its first step in the second functional, once it is predicted to gain under 4 meV more in the first or 8 meV in the second, and that gain is counted. One that runs out of steps may have up to 50 meV left. The size correction (after Kumagai and Oba) uses a static permittivity of 26, from our DFT code's perturbation theory with r²SCAN. That functional gives this crystal a direct gap of only 0.14 eV, so the permittivity is a rough one, from a coarse k-mesh that avoids the points of high symmetry.", "The values leave out spin–orbit coupling.", "The remaining notes are on the crystal's structure and ground state.", "With spin–orbit coupling a gap in r²SCAN is usually too narrow, so it needn't be nearer the real one than the gap without."], "caution": "Some of these results are doubtful; see the notes after them.", "structure": {"cell": {"a": 4.817}, "sites": [["Ca", "3c", 0, 0.5, 0.5], ["Sn", "1a", 0, 0, 0], ["O", "1b", 0.5, 0.5, 0.5]], "relaxed_in": "r²SCAN", "starting_structure": "a measured one from the Crystallography Open Database"}, "values": {"host_band_gap_eV": 0.19, "stable_charges": [1, 0], "transition_levels": [{"charges": "+1/0", "above_valence_band_eV": 0.19, "below_conduction_band_eV": 0.0, "kind": "shallow donor"}]}, "ground_state": {"method": "r²SCAN", "program": "our DFT code", "energy_above_hull_meV_per_atom": 0, "magnetic_order": "none"}, "notes_on_the_results": {"notes": ["VASP then ran DD-RSH-CAM on three of the defect's structures and on the perfect cell, with the atoms held. Those are the states that were stable in r²SCAN or might become so, and the hybrid hasn't tested any other charge. The valence-band top is the perfect cell's highest level, moved by r²SCAN's step from its k-point to the true top, and the gap of 0.2 eV is DD-RSH-CAM's by our DFT code. DD-RSH-CAM's share of exact exchange falls from 100% at short range to 5% at long range, which is the inverse of the crystal's electronic permittivity, and is half way between at 0.4 Å.", "As the Fermi level rises through the gap, the defect's charge goes from +1 to 0. (+1/0) is shallow: no deeper state of its electron was found, and a hydrogen-like model with a calculated band mass of 0.14 free-electron masses binds it by under 0.01 eV. No negative state was found to be stable in the gap (though the crossing (+1/−1) lies only 0.05 eV inside the conduction band).", "Counting from the valence-band top, the study from r²SCAN's energies, in HSE06's gap of 0.4 eV, has (+1/0) at 0.25 eV; (0/−1) at 0.28 eV. That puts (+1/0) 0.12 eV and (0/−1) 0.09 eV below HSE06's conduction-band bottom.", "At a charge of +1, it has 1 Sn at 1.92 Å.", "Only its likeliest places were calculated, so a lower one may have been missed. With so narrow a gap in r²SCAN the bands are far from parabolic, so the band mass is rough, and so is a shallow level's depth. Only the nearest neighbours are listed, so longer bonds may be left out.", "A shallow level's depth isn't the hybrid's own, since the model takes its mass and permittivity from the study in r²SCAN. In our tests on nine oxides of Zn, Cd or main-group metals, DD-RSH-CAM's gap was always wider than the measured one, by 0.7 eV on average. So this gap may be too wide, and levels may lie nearer one edge or both than is given.", "The remaining notes are on the crystal's structure and ground state.", "In r²SCAN, a gap as narrow as this crystal's is often half the real one, or less."]}, "run_times": {"this_property": ["Our DFT code, r²SCAN DFPT permittivity and Born charges with their ground state, 2 runs (5 atoms): 31 s (5×5×5 k-mesh) and 4.3 min (500 k-points, 1,960-point non-uniform k-mesh for the field's response in a reduced basis) on 4 vCPUs (AMD EPYC).", "Our DFT code, RPA@r²SCAN dielectric matrix at one q-point with its ground state (5 atoms, 4 k-points, 1,003 empty bands, 150 eV screening cutoff): 6 s on 16 vCPUs (AMD EPYC).", "Our DFT code, DD-RSH-CAM single point (5 atoms, 128 k-points): 13 s on 16 vCPUs (AMD EPYC).", "Our DFT code, DD-RSH-CAM's screened stand-in single point with band energies, 4 runs (5 atoms, 128 k-points, bands at 2 k-points): 20 to 22 s each on 16 vCPUs (AMD EPYC), summing to 86 s.", "Our DFT code, HSE06 single point (5 atoms, 128 k-points): 9 s on 16 vCPUs (AMD EPYC).", "Our DFT code, HSE06 single point with band energies, 4 runs (5 atoms, 128 k-points, bands at 2 k-points): 16 to 19 s each on 16 vCPUs (AMD EPYC), summing to 69 s.", "Our DFT code, r²SCAN single point with band energies (5 atoms, 256 k-points, bands at 4 k-points): 5 s on 4 vCPUs (AMD EPYC).", "Our DFT code, r²SCAN DFPT Γ-point phonons with their ground state (5 atoms, 5×5×5 k-mesh): 1.7 min on 4 vCPUs (AMD EPYC).", "pydefect, finite-size charge corrections, 14 runs: 2 to 3 s each on 4 vCPUs (AMD EPYC), summing to 30 s.", "Its runs, timed or not, include those on the perfect crystal, and the semilocal search for the defect's structures."]}}